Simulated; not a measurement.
{"formula": "PdGeS3", "space_group": "C2/m", "property": "point defect", "of": {"defect": "Ge on Pd's site"}, "method": {"name": "HSE06 supercell at one k-point, with the atoms held where r²SCAN+rVV10 left them after a search in PBEsol, and corrected for its size", "program": "VASP 6.6.1, with our DFT code for the band gap and the permittivities, and pydefect 0.10.1 for the correction", "known_error": "This sort of defect wasn't checked systematically, but donors' levels deeper than 0.1 eV were 0.3 eV from measured ones on average, and anion vacancies' 0.5 eV."}, "notes": ["Charges from +2 to 0 were calculated, in a supercell of 50 atoms whose images lie 9.9 Å apart. There, at one mean-value k-point, away from Γ, VASP relaxed nine defect structures with PBEsol, and then, with r²SCAN+rVV10, the best at each charge that the defect held. A relaxation stops, often at its first step in the second functional, once it is predicted to gain under 4 meV more in the first or 8 meV in the second, and that gain is counted. One that runs out of steps may have up to 50 meV left. The size correction (after Kumagai and Oba) uses a static permittivity of 5.9 to 11.2 by axis.", "The remaining notes are on the crystal's structure and ground state.", "The gap in r²SCAN+rVV10 is typically 20 to 30% too narrow, by our tests."], "caution": "Some of these results are doubtful; see the notes after them.", "structure": {"cell": {"a": 14.185, "b": 3.462, "c": 9.102, "beta": 106.76}, "sites": [["Pd", "4i", 0.1137, 0, 0.4724], ["Ge", "4i", 0.4145, 0, 0.1917], ["S", "4i", 0.1289, 0, 0.9679], ["S", "4i", 0.3227, 0, 0.3543], ["S", "4i", 0.4221, 0, 0.7073]], "relaxed_in": "r²SCAN+rVV10", "starting_structure": "a calculated one from the Materials Project"}, "values": {"host_band_gap_eV": 2.23, "stable_charges": [1, 0], "further_charges_may_be_stable": true, "transition_levels": [{"charges": "+1/0", "above_valence_band_eV": 0.79, "below_conduction_band_eV": 1.44}]}, "ground_state": {"method": "r²SCAN+rVV10", "program": "our DFT code", "energy_above_hull_meV_per_atom": 0, "magnetic_order": "none"}, "notes_on_the_results": {"notes": ["VASP then ran HSE06 on three of the defect's structures and on the perfect cell, with the atoms held. Those are the states that were stable in r²SCAN or might become so, and the hybrid hasn't tested any other charge. The valence-band top is the perfect cell's highest level, moved by r²SCAN's step from its k-point to the true top, and the gap of 2.2 eV is HSE06's by our DFT code.", "As the Fermi level rises through the gap, the defect's charge goes from +1 to 0. (+1/0) lies 0.79 eV above the valence-band top and 1.44 eV below the conduction-band bottom. No negative state was found to be stable in the gap.", "Counting from the valence-band top, the study from r²SCAN+rVV10's energies, in the same gap, has (+2/+1) at 0.08 eV; (+1/0) at 0.86 eV.", "At a charge of +1, with one unpaired electron and 55% of the atoms' spin on one Pd and one Ge, it has 4 S at 2.44 to 2.48 Å and 1 Pd at 2.56 Å, where Pd had 4 S at 2.34 Å, and lies 0.7 Å off the site. At a charge of 0, it has 4 S at 2.52 to 2.55 Å and 1 Pd at 2.57 Å, where Pd had 4 S at 2.34 Å, and lies 0.7 Å off the site.", "No run was made at a negative charge, since the search stops where PBEsol shows no level of the defect's own for more electrons, so such a state isn't ruled out.", "Places off the site weren't searched at a charge of +2, and so small an ion may lie lower at one. Only the nearest neighbours are listed, so longer bonds may be left out."]}, "run_times": {"this_property": ["Our DFT code, r²SCAN single point, 2 runs (10 atoms): 12 s (60 k-points) and 22 s (225 k-points) on 4 vCPUs (AMD EPYC).", "Our DFT code, r²SCAN single point with band energies (10 atoms, 60 k-points, bands at 104 k-points): 7 s on 16 vCPUs (AMD EPYC).", "Our DFT code, r²SCAN single point with band energies, 3 runs (10 atoms): from 9 s (96 k-points, bands at 4 k-points) to 12 s (60 k-points, bands at 52 k-points) on 4 vCPUs (AMD EPYC), summing to 33 s.", "Our DFT code, HSE06 single point with band energies (10 atoms, 81 k-points, bands at 5 k-points): 1.8 min on 16 vCPUs (AMD EPYC).", "Our DFT code, r²SCAN DFPT Γ-point phonons, permittivity and Born charges with their ground state (10 atoms, 81 k-points, 192-point k-mesh for the density and further k-points of its own for the field's response): 65 s on 16 vCPUs (AMD EPYC).", "pydefect, finite-size charge corrections, 8 runs: 2 to 3 s each on 4 vCPUs, summing to 23 s.", "Its runs, timed or not, include those on the perfect crystal, and the semilocal search for the defect's structures."]}}